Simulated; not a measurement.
{"material": "amorphous Si₇₉Ca₂₁ oxynitride with 32% N", "nominal_atomic_percent": {"Ca": 8.26, "N": 19.42, "O": 41.26, "Si": 31.06}, "how_its_cells_were_made": "The learned potential PET-MAD-S 1.6 cooled 6 melts of about 103 atoms (starting temperature 3600 to 4400 K) at 80 to 96 K/ps, with its pressure corrected to DFT's, to 45% of their starting temperature, and then to 300 K in a few ps. VASP, in r²SCAN+rVV10 without spin, then relaxed each glass's atoms and volume at 0 K. Springs kept the hot anions from pairing. So fast a quench leaves more disorder than a real glass has, and the composition may really crystallise or unmix.", "cell": "Number 5 of 6. One cell's values scatter about the glass's.", "atoms_in_the_cell": {"Ca": 8, "N": 20, "O": 42, "Si": 32}, "structure": {"method": "A learned potential's quench, last relaxed in r²SCAN+rVV10 by our DFT code.", "cubic_cell_side_angstrom": 10.916, "positions_angstrom": {"Ca": [[10.35, 1.22, 0.12], [8.57, 3.79, 2.12], [10.54, 5.41, 6.15], [6.85, 8.98, 7.5], [0.81, 1.48, 5.24], [5.35, 1.68, 0.78], [5.24, 6.48, 2.12], [4.11, 2.7, 6.46]], "N": [[4.59, 10.2, 0.9], [2.07, 10.92, 10.8], [6.52, 4.79, 2.38], [3.99, 1.5, 9.21], [6.52, 8.33, 0.89], [9.15, 6.35, 4.19], [8.92, 8.34, 10.25], [7.67, 6.38, 9.41], [2.25, 3.65, 2.71], [2.38, 8.56, 5.41], [9.45, 3.7, 10.63], [6.5, 6.93, 5.55], [1.45, 7.31, 7.3], [2.21, 9.54, 2.55], [1.74, 5.64, 5.02], [5.15, 4.38, 5.01], [5.92, 1.13, 5.37], [6.82, 8.24, 3.53], [9.34, 7.74, 7.51], [10.71, 6.25, 9.45]], "O": [[10.51, 10.44, 3.25], [0.03, 9.58, 6.09], [9.98, 6.63, 1.31], [5.2, 5.47, 9.97], [0.08, 3.99, 8.39], [2.9, 1.98, 4.67], [5.45, 9.31, 5.78], [8.49, 8.83, 5.35], [5.9, 5.17, 7.5], [1.11, 1.94, 9.5], [8.71, 0.82, 4.57], [3.92, 0.19, 6.86], [2.62, 5.97, 9.32], [3.06, 1.11, 2.12], [2.95, 2.79, 0.26], [6.0, 8.45, 9.52], [8.08, 2.1, 6.64], [8.82, 10.46, 7.36], [4.24, 7.93, 3.78], [1.0, 4.42, 0.14], [7.36, 2.98, 4.11], [4.9, 2.67, 2.92], [0.22, 3.52, 4.78], [9.62, 1.63, 2.13], [1.59, 10.02, 8.01], [7.4, 2.2, 0.43], [0.06, 9.2, 0.97], [4.04, 6.54, 6.34], [0.24, 5.18, 2.83], [6.11, 10.83, 8.34], [3.84, 9.65, 9.16], [0.32, 7.85, 3.26], [10.53, 1.54, 7.34], [4.06, 7.58, 0.1], [3.35, 5.31, 0.87], [3.93, 10.49, 4.25], [8.85, 8.6, 2.06], [7.69, 10.7, 2.39], [7.06, 3.69, 9.16], [1.93, 2.6, 7.02], [1.58, 8.29, 9.86], [8.72, 1.55, 9.18]], "Si": [[0.74, 2.55, 8.02], [10.69, 4.57, 9.98], [2.48, 6.81, 5.9], [9.1, 0.43, 3.04], [5.97, 3.85, 3.61], [7.34, 9.1, 2.2], [5.07, 8.9, 10.89], [6.49, 5.19, 8.99], [9.27, 7.11, 9.02], [2.62, 1.58, 10.1], [2.23, 9.73, 9.5], [9.48, 9.12, 6.59], [5.42, 5.65, 6.01], [3.02, 10.58, 1.38], [1.4, 8.96, 6.75], [9.73, 8.15, 0.8], [7.43, 1.72, 5.16], [3.31, 2.34, 3.18], [8.1, 2.86, 10.09], [4.86, 10.85, 5.53], [1.24, 4.46, 3.92], [8.95, 1.16, 7.62], [7.95, 7.41, 4.61], [10.3, 6.54, 2.97], [3.09, 9.14, 3.99], [3.79, 6.09, 10.42], [1.33, 6.93, 8.97], [4.55, 0.15, 8.42], [2.28, 4.06, 1.05], [7.28, 7.79, 10.36], [0.52, 9.28, 2.55], [5.61, 8.12, 4.69]]}}, "density": {"method": "The volume that VASP's r²SCAN+rVV10 gave after the learned potential's quench.", "known_error": "It was 4% from the measured density (root mean square) in 45 oxide glasses and dense films.", "g_per_cm3": 2.77}, "thermal_conductivity": {"method": "Calculated by the harmonic theory of Allen and Feldman, in r²SCAN+rVV10 without spin, by our plane-wave PAW DFT code. That relaxed the cell's atoms again at its volume, to 0.003 eV/Å, and found its force constants by perturbation theory, at 500 eV and Γ. They were interpolated to 4×4×4 wavevectors, with the long-ranged forces of the Born charges. A mode's diffusivity sums its couplings to the others by the heat flux, and we gave that sum's delta function a Gaussian's standard deviation of 1.5 meV, which is four spacings of the lower half of the modes. The modes have Bose–Einstein statistics, and the structure is frozen at every temperature. Anharmonicity, the long free paths of sound waves, any electrons' heat and a film's interfaces are left out.", "known_error": "It usually reads low, and it failed its check on films. For about 55 bulk oxide glasses at room temperature, it gave a median 0.8 of the measured value, and 0.65 to 1.1 for eight in ten. About a quarter of those were measured as diffusivities, which we multiplied by our own heat capacities. For 19 oxide and nitride films the median was 0.8 too, but that range was 0.5 to 1.6, and it predicted the changes between one laboratory's films no better than assuming none. In–Zn and In–Ga–Zn oxides read 0.45 to 0.75, and no oxide of Hf or Zr could be checked. Other temperatures are nearly unchecked, and the cold values can be much lower still, as Si₃N₄'s was at 100 K.", "at_300_k_w_per_m_k": 1.01, "along_x_y_and_z_at_300_k_w_per_m_k": [1.09, 0.946, 0.979], "by_temperature_w_per_m_k": {"100 K": 0.457, "150 K": 0.667, "200 K": 0.818, "250 K": 0.926, "300 K": 1.01, "400 K": 1.11, "500 K": 1.18, "600 K": 1.22}}, "dielectric_response": {"method": "Perturbation theory in r²SCAN+rVV10 by our DFT code, on a shifted 2×2×2 mesh, with the ions' part from the harmonic modes at Γ. One soft mode can dominate that part in a cell.", "known_error": "These weren't themselves checked against measurements. In 356 oxide cells both constants were a median 2% above those of a method in VASP, whose static constant erred by about 25% against measured oxides. That one was 1.6 to 1.8 times too high for five of nine films with much La or Zr, and only 0.4 to 0.6 of the four highest measured constants, those of Nb₂O₅, SrTa₂O₆, LaLuO₃ and a bismuth borate.", "electronic_dielectric_constant": 2.99, "static_dielectric_constant": 8.42, "mean_born_charges_e": {"Ca": 2.38, "N": -2.17, "O": -1.86, "Si": 3.21}}, "run_times": ["r²SCAN+rVV10 relaxation, perturbation theory with a field and Allen–Feldman sums in our DFT code (102 atoms): 464 s on 16 vCPUs (AMD EPYC)."]}